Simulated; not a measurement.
{"material": "GaN with Zn on 8.33% of the cation sites and Hf on 8.33% of the cation sites, as a (0001) film at 0% biaxial strain", "wanted": "its permittivity, stiffness and piezoelectric constants", "series": ["GaN with 4 X on cation sites and 4 Hf on cation sites, in a cell of 48 formula units, as a film at 0% strain: the element X changes", "GaN with 4 Zn on cation sites and 4 X on cation sites, in a cell of 48 formula units, as a film at 0% strain: the element X changes", "GaN with n Zn on cation sites and n Hf on cation sites, in a cell of 48 formula units, as a film at 0% strain: the number n changes", "GaN with 4 Zn on cation sites and 4 Hf on cation sites, in a cell of 48 formula units, as a film: the strain changes"], "method": "Plane-wave PAW DFT in our DFT code, at 0 K, in a neutral periodic cell of 48 formula units, Ga40Zn4Hf4N48, with a smooth cutoff centred at 570 eV (510 in HSE06). Structures were searched with the learned potential PET-MAD, and relaxed on the forces of r²SCAN+rVV10. The cations are in one fixed quasi-random arrangement. The film is a bulk cell with no surfaces, whose plane is held at this strain from the same composition's stress-free wurtzite phase (positive is tensile). Its height is free. Values in r²SCAN, PBEsol and LDA are each relaxed again in that functional, on its own lattice. Gaps are between the last filled and the first empty level on four k-points that include Γ, after a search for lower electronic states, and HSE06's are on the r²SCAN+rVV10 structures. Optical permittivities and Born charges are by perturbation theory, on k-points that our DFT code refines. The ions' harmonic response, the stiffness and the Berry phases are by finite differences on a shifted 2×2×2 k-mesh.", "definitions": "Permittivities are relative and at fixed strain, stiffnesses are at fixed field, and piezoelectric constants are the proper ones. All are those of one domain, with no part from moving walls, hopping defects or a change of phase. Axis 3 is c, from a cation to the anion that it bonds along c, and the tensors are averaged about it. d33f = e33/C33 and e31f = e31 − e33·C13/C33 are a clamped film's, kt² = e33²/(e33² + ε₀·ε33·C33), and the sound speed is the longitudinal one at open circuit. Stiffnesses are the slopes of the stress in the strained state, and C13 is that of σ3. The effective polar frequency is that at which one vibration with all the Born charges' strength would give the ions' part of the permittivity. The shifts are means along axis 3, for a field or a strain along it, and linearity is tested only there. Coordinations are Hoppe's effective ones.", "known_errors": ["Mean errors of r²SCAN+rVV10 against measurements at room temperature, with marks that were set beforehand: undoped wurtzites' stiffness, 5% on 15 values (mark 10%); undoped wurtzites' piezoelectric constants, 17% on 6 values (mark 20%); undoped wurtzites' static permittivity, 8% on 5 values (mark 15%); d33 in wurtzite alloys other than AlScN, 57% on 4 values (mark 30%), which misses; their gain in d33, 37% on 6 changes with doping (mark 50%); wurtzites' optical permittivity, 12% on 11 values (mark 10%) and 37% on 5 changes with doping (mark 50%), which misses.", "For GaN alone, the sizes were off by these amounts: static permittivity +0 to +1% (2 values); stiffness −2 to +5% (5 values); optical permittivity +1% (1 value).", "Most alloys' measured values are films' or resonators', and laboratories differ by up to about half, so that error may not all be the method's. Strained films, GaN's piezoelectric constants and hosts other than AlN, GaN and ZnO weren't checked against measurements.", "Against denser k-meshes, in three alloys, the semilocal permittivities, stiffnesses and e33 moved by 0.2% at most, and the shears' e by under 2%.", "In 8 polar cells VASP, along our DFT code's patterns of shifts, differed on average by 12.6% in the ions' part of ε33, 1.2% in e33 and 0.3% in C33.", "In 12 nitride alloys, the standard deviation between two or three quasi-random arrangements was 0 to 8% in e33, 1 to 12% in d33f and 0 to 5% in ε33."], "phases": {"wurtzite": {"static_permittivity_33": {"r²SCAN+rVV10": 12.41, "r²SCAN": 12.5, "PBEsol": 13.17, "LDA": 12.65}, "static_permittivity_11": {"r²SCAN+rVV10": 10.12, "r²SCAN": 10.19, "PBEsol": 10.75, "LDA": 10.36}, "optical_permittivity_33": {"r²SCAN+rVV10": 5.88, "r²SCAN": 5.86, "PBEsol": 6.45, "LDA": 6.26}, "optical_permittivity_11": {"r²SCAN+rVV10": 5.66, "r²SCAN": 5.64, "PBEsol": 6.18, "LDA": 6.01}, "e33_C_per_m2": {"r²SCAN+rVV10": 1.19, "r²SCAN": 1.11, "PBEsol": 1.15, "LDA": 1.23}, "e31_C_per_m2": {"r²SCAN+rVV10": -0.51, "r²SCAN": -0.47, "PBEsol": -0.5, "LDA": -0.53}, "e15_C_per_m2": {"r²SCAN+rVV10": -0.29, "r²SCAN": -0.26, "PBEsol": -0.28, "LDA": -0.3}, "d33f_pm_per_V": {"r²SCAN+rVV10": 3.55, "r²SCAN": 3.34, "PBEsol": 3.63, "LDA": 3.61}, "e31f_C_per_m2": {"r²SCAN+rVV10": -0.89, "r²SCAN": -0.82, "PBEsol": -0.87, "LDA": -0.94}, "thickness_coupling_kt2_percent": {"r²SCAN+rVV10": 3.7, "r²SCAN": 3.2, "PBEsol": 3.5, "LDA": 3.8}, "C33_GPa": {"r²SCAN+rVV10": 336, "r²SCAN": 333, "PBEsol": 318, "LDA": 340}, "C11_GPa": {"r²SCAN+rVV10": 330, "r²SCAN": 327, "PBEsol": 312, "LDA": 332}, "C12_GPa": {"r²SCAN+rVV10": 139, "r²SCAN": 134, "PBEsol": 131, "LDA": 141}, "C13_GPa": {"r²SCAN+rVV10": 109, "r²SCAN": 105, "PBEsol": 104, "LDA": 112}, "C44_GPa": {"r²SCAN+rVV10": 86, "r²SCAN": 86, "PBEsol": 80, "LDA": 84}, "sound_speed_along_c_km_per_s": {"r²SCAN+rVV10": 7.28, "r²SCAN": 7.25, "PBEsol": 7.08, "LDA": 7.24}, "gap_eV": {"r²SCAN+rVV10": 2.03, "r²SCAN": 2.03, "PBEsol": 1.58, "LDA": 1.79, "HSE06": 2.91}, "lattice_constants_A": {"r²SCAN+rVV10": [3.22, 5.191], "r²SCAN": [3.227, 5.203], "PBEsol": [3.224, 5.2], "LDA": [3.193, 5.154]}, "what_explains_them_in_r²SCAN+rVV10": {"c_over_a": 1.612, "mean_u": 0.3798, "least_and_most_buckling_of_a_column_A": [0.48, 0.67], "volume_per_cation_site_A3": 23.3, "density_g_per_cm3": 6.586, "by_element": {"Ga": {"coordination": 4.0, "bond_A": 1.948, "bader_charge_e": 1.66, "born_charge_11_33_e": [2.67, 2.8], "shift_against_N_pm_per_MV_per_cm": 0.27, "shift_against_N_pm_per_percent_of_strain": 0.87}, "Zn": {"coordination": 4.0, "bond_A": 2.033, "bader_charge_e": 1.12, "born_charge_11_33_e": [1.92, 2.09], "shift_against_N_pm_per_MV_per_cm": 0.31, "shift_against_N_pm_per_percent_of_strain": 0.95}, "Hf": {"coordination": 4.0, "bond_A": 2.039, "bader_charge_e": 2.33, "born_charge_11_33_e": [3.49, 4.16], "shift_against_N_pm_per_MV_per_cm": 0.46, "shift_against_N_pm_per_percent_of_strain": 2.47}, "N": {"coordination": 4.0, "bond_A": 1.961, "bader_charge_e": -1.67, "born_charge_11_33_e": [-2.68, -2.85]}}, "mean_stress_in_the_plane_GPa": 0.0, "effective_polar_frequency_11_33_per_cm": [538, 474], "ions'_part_of_the_permittivity_33": {"linear": 6.54, "between fields of ±1 MV/cm": 6.54}, "with_the_ions_clamped": {"e33_C_per_m2": -0.9, "C33_GPa": 431}, "ions'_part_of_e33_C_per_m2": {"linear": 2.09, "between strains of ±0.5%": 2.09}}}}, "changes": {"from": "GaN with Zn on 8.33% of the cation sites and Hf on 8.33% of the cation sites, stress-free", "the wurtzite phase's static permittivity along c": {"r²SCAN+rVV10": 0.0, "r²SCAN": 0.0, "PBEsol": 0.0, "LDA": 0.0, "methods_agree_on_the_sign": "too close to tell"}, "the wurtzite phase's e33, in C/m²": {"r²SCAN+rVV10": 0.0, "r²SCAN": 0.0, "PBEsol": 0.0, "LDA": 0.01, "methods_agree_on_the_sign": "too close to tell"}, "the wurtzite phase's d33 with its plane clamped, in pm/V": {"r²SCAN+rVV10": 0.0, "r²SCAN": 0.0, "PBEsol": 0.0, "LDA": 0.01, "methods_agree_on_the_sign": "too close to tell"}, "the wurtzite phase's thickness coupling kt², in %": {"r²SCAN+rVV10": 0.0, "r²SCAN": 0.0, "PBEsol": 0.0, "LDA": 0.0, "methods_agree_on_the_sign": "too close to tell"}, "the wurtzite phase's C33, in GPa": {"r²SCAN+rVV10": 0, "r²SCAN": 0, "PBEsol": 0, "LDA": 0, "methods_agree_on_the_sign": "too close to tell"}}, "r²SCAN+rVV10_structure_of_the_wurtzite_phase": {"cell_A": [[9.66, 0.0, 0.0], [0.0, 11.154, 0.0], [0.0, 0.0, 10.382]], "fractional_positions": {"Ga": "0.9987 0.9994 0.9981; 0.1666 0.2470 0.9986; 0.0021 0.1622 0.2513; 0.1657 0.4089 0.2502; 0.0004 0.9990 0.5020; 0.1662 0.2437 0.5028; 0.0001 0.1656 0.7500; 0.1659 0.4137 0.7517; 0.0038 0.5018 0.9950; 0.1620 0.7545 0.9939; 0.0011 0.6716 0.2541; 0.1643 0.9240 0.2526; 0.9982 0.5007 0.5066; 0.1628 0.7581 0.5049; 0.0012 0.6681 0.7487; 0.1674 0.9188 0.7496; 0.3341 0.0000 0.9977; 0.5014 0.2479 0.9979; 0.3326 0.1661 0.2512; 0.4994 0.4048 0.2501; 0.5014 0.2424 0.5035; 0.3349 0.1642 0.7499; 0.3336 0.4947 0.9961; 0.4996 0.7554 0.9891; 0.5003 0.9284 0.2539; 0.5009 0.7588 0.5077; 0.4986 0.9193 0.7500; 0.8318 0.2448 0.9941; 0.6656 0.1601 0.2513; 0.6674 0.9987 0.5020; 0.8334 0.2453 0.5051; 0.6646 0.1656 0.7508; 0.8331 0.4161 0.7525; 0.6625 0.4985 0.9896; 0.8367 0.7536 0.9935; 0.8349 0.9231 0.2517; 0.6704 0.4984 0.5098; 0.8361 0.7529 0.5058; 0.6670 0.6681 0.7493; 0.8338 0.9183 0.7513", "Zn": "0.3326 0.0017 0.5025; 0.5001 0.4125 0.7516; 0.3321 0.6690 0.7563; 0.6668 0.9999 0.9989", "Hf": "0.3284 0.6699 0.2324; 0.3342 0.4992 0.5008; 0.8364 0.4128 0.2452; 0.6685 0.6722 0.2480", "N": "0.9995 0.0016 0.1874; 0.1641 0.2474 0.1878; 0.9988 0.1656 0.4392; 0.1576 0.4129 0.4384; 0.9993 0.0015 0.6890; 0.1658 0.2485 0.6902; 0.0002 0.1662 0.9384; 0.1659 0.4142 0.9406; 0.0089 0.5054 0.1871; 0.1545 0.7593 0.1858; 0.9995 0.6651 0.4409; 0.1599 0.9165 0.4364; 0.9998 0.4994 0.6927; 0.1611 0.7540 0.6895; 0.0003 0.6658 0.9376; 0.1657 0.9187 0.9394; 0.3316 0.0015 0.1884; 0.5019 0.2441 0.1886; 0.3328 0.1748 0.4356; 0.5115 0.4124 0.4382; 0.3319 0.9998 0.6951; 0.4998 0.2426 0.6872; 0.3330 0.1673 0.9403; 0.4984 0.4151 0.9468; 0.3332 0.4887 0.1950; 0.5014 0.7625 0.1842; 0.3330 0.6753 0.4331; 0.5061 0.9162 0.4381; 0.3257 0.4980 0.6907; 0.5046 0.7524 0.6914; 0.3308 0.6648 0.9628; 0.4945 0.9163 0.9363; 0.6685 0.9989 0.1942; 0.8342 0.2408 0.1863; 0.6695 0.1655 0.4395; 0.8348 0.4151 0.4420; 0.6686 0.9997 0.6892; 0.8338 0.2506 0.6913; 0.6662 0.1718 0.9362; 0.8351 0.4170 0.9453; 0.6600 0.4978 0.1858; 0.8417 0.7552 0.1860; 0.6679 0.6657 0.4441; 0.8346 0.9157 0.4400; 0.6731 0.5028 0.6929; 0.8343 0.7507 0.6912; 0.6676 0.6673 0.9426; 0.8395 0.9147 0.9365"}}, "run_times": ["one phase's search with PET-MAD, and its r²SCAN+rVV10 relaxations in our DFT code, 2 runs (96 atoms): 149 to 224 s each on 4 vCPUs (AMD EPYC).", "one phase's r²SCAN+rVV10 relaxations in our DFT code as a clamped film, with starts and steps from PET-MAD (96 atoms): 138 s on 8 vCPUs (Intel Xeon).", "r²SCAN+rVV10 relaxations and responses to fields and strains, for 1 phase, in our DFT code (96 atoms): 5,948 s on 16 vCPUs (AMD EPYC).", "the phases relaxed again in r²SCAN, in our DFT code, with steps from PET-MAD (96 atoms): 104 s on 8 vCPUs (AMD EPYC).", "r²SCAN relaxations and responses to fields and strains, for 1 phase, in our DFT code (96 atoms): 9,648 s on 16 vCPUs (Intel Xeon).", "the phases relaxed again in PBEsol, in our DFT code, with steps from PET-MAD (96 atoms): 116 s on 8 vCPUs (AMD EPYC).", "PBEsol relaxations and responses to fields and strains, for 1 phase, in our DFT code (96 atoms): 3,523 s on 16 vCPUs (Intel Xeon).", "the phases relaxed again in LDA, in our DFT code, with steps from PET-MAD (96 atoms): 78 s on 8 vCPUs (AMD EPYC).", "LDA relaxations and responses to fields and strains, for 1 phase, in our DFT code (96 atoms): 3,628 s on 16 vCPUs (Intel Xeon).", "HSE06 single points in our DFT code, with a search for lower electronic states (96 atoms): 13 s on one H100."]}